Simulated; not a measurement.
{"step": "RuF2* + H* → RuF* + HF*", "face": "RuAl(110)", "about": "Part of a network of reactions for the thermal atomic layer deposition of RuAl on itself. The slab was cut from the crystal at rev-vdW-DF2's lattice (a = 2.993 Å), and is 6.3 Å thick, with its lowest 50% of atoms held and Al and Ru outermost. In rev-vdW-DF2 its surface energy is 42% above that of the lowest face that was tried, (100), at chemical potentials midway between those of the film's equilibria with its two neighbouring solids. In rev-vdW-DF2's tests of this slab with Cl, CO and an adatom, a finer k-mesh than the energies' moved an energy of adsorption by up to 0.007 eV (0.4%), a wider cell (where the site was the same) by 0.01 eV (0.6%), and more held layers by 0.05 eV (2.7%), where the percentages are of those energies' mean size. The clean slab has no moment in rev-vdW-DF2, but r²SCAN+rVV10 has a magnetic state that is 1 meV an atom lower, which isn't used.", "method": "Plane-wave PAW DFT in our DFT code. rev-vdW-DF2 made the structures and vibrations, from starts that learned potentials proposed, and r²SCAN+rVV10, optB88-vdW and RPBE are single points on those structures. optB88-vdW is close kin to rev-vdW-DF2, so their agreement shows little, and RPBE has no dispersion, so it binds large fragments too weakly. A star marks what is adsorbed. Each fragment is alone in its cell on a clean face, where a film that grows is crowded and rough. Energies are electronic, with no zero-point energy unless they say so. The slab is Al32Ru32, with its lowest 32 atoms held, in a cell of 1.01 nm² by 22.5 Å, with a dipole correction. Its k-mesh is 2×2 shifted for structures and 3×3 for energies, which are extrapolated from a Gaussian smearing of 0.2 eV. Each energy had a search for lower electronic states. rev-vdW-DF2's also tested for a magnet, and the other methods have spin only where it found one. Wavenumbers are with the slab held still, so by the reduced mass the stretch of a bond to one of its atoms is too low, by up to about half where that atom is much the lighter. Reactants and products are each at their lowest found, and apart, from runs that aren't among those timed here. Atoms count as bonded within 1.22 times the sum of their covalent radii plus 0.1 Å, and hollows of different stacking aren't told apart.", "search": "The learned potential PET-MAD began 36 scans and 80 guesses with the bonds half made, and refined the lowest. Another learned potential climbed from 32 copies of the lowest tops. DFT tried 1 of the lowest paths, and a lower one may exist. Moves between sites and conformers are taken to be faster than the step. One calculator jumped between all these structures, which is the likely cause of any warning on its trajectory's energy.", "known_errors": ["Against 15 barriers of small molecules on Ru, Rh, Ir and NiAl, derived from measurements (three are those of functionals that match molecular beams, one of them RPBE), the mean absolute error was 0.41 eV (46% of the mean size) in rev-vdW-DF2, 0.50 (55%) in r²SCAN+rVV10, 0.35 (39%) in optB88-vdW and 0.16 (18%) in RPBE. On average rev-vdW-DF2 put the 7 from the gas 0.56 eV (77%) too low, the 5 splittings on the surface 0.29 eV (31%) too low and the 3 recombinations 0.28 eV (22%) too high. In rev-vdW-DF2, 29 differences between them of over 0.2 eV (0.87 on average) were 58% off, and 86% had the right sign. So rev-vdW-DF2 missed our pass mark (0.2 eV and 25%, with differences under 50% off and 85% right in sign). RPBE met it. Trends between faces are barely tested. No measured case had a halogen, a precursor or a large ligand, or was on Mo or a silicide.", "In all 26 whole reactions that were checked against tabulated enthalpies (of metal halides, carbonyls and RuO₄), all four methods put the way from the gaseous precursor to the film too far uphill, by a mean 1.6 to 1.9 eV a molecule (47% to 57% of the mean size). Their spread doesn't show this error, and how it's shared among the steps is unknown.", "A random 162 steps were searched again on PET-MAD alone, about three times as hard and from another seed. In rev-vdW-DF2 its top was over 0.1 eV lower (about 14% of a typical barrier) in 24, and that much higher in 11. Only 10 of the lower ones were converged saddles that lead to the products, and those were at most 0.5 eV lower.", "As a test of the program alone, VASP made r²SCAN+rVV10 single points on the same structures for 1099 steps of smaller fragments without spin. Its barriers differed from our DFT code's by a mean 0.004 eV (0.6% of their mean size), and by at most 0.03."], "outcome": "The top is a saddle that was converged on DFT's forces, with a negative curvature along its mode. DFT relaxations from its two sides gave the structures before and after it. Those could stop at 0.05 eV/Å, so either may be a shelf and no true minimum. It's the highest point of a path of several stages, not all of which DFT followed.", "top_above_the_reactants_eV": {"rev-vdW-DF2": 1.63, "r²SCAN+rVV10": 1.82, "optB88-vdW": 1.66, "RPBE": 1.42, "range": "0.40 eV, 25% of their mean size (0.19 eV without RPBE)"}, "reaction_energy_eV": {"rev-vdW-DF2": 1.12, "r²SCAN+rVV10": 1.35, "optB88-vdW": 1.21, "RPBE": 0.75, "range": "0.60 eV, 54% of their mean size (0.23 eV without RPBE)", "signs": "agree"}, "rates": {"about": "By transition-state theory, at kT/h over the highest in free energy of the top and the two sides, with no tunnelling, diffusion or count of equivalent paths. Where two fragments meet, a constant is per site, and is to be multiplied by both coverages. The adsorbate's atoms vibrate harmonically on a rigid slab, with imaginary modes and those under 50 cm⁻¹ raised to that, which understates the entropy of what is loosely bound.", "°C": [200, 300, 400], "forward": {"rev-vdW-DF2_zero_point_change_to_the_top_eV": -0.05, "rev-vdW-DF2_prefactor_over_the_top_at_300_°C_per_s": "8.0e+13", "log10_rate_constant_per_s": {"rev-vdW-DF2": [-3.0, 0.1, 2.2], "r²SCAN+rVV10": [-5.1, -1.7, 0.7], "optB88-vdW": [-3.4, -0.3, 1.9], "RPBE": [-0.8, 1.9, 3.7], "range": [4.3, 3.6, 3.0], "range_without_RPBE": [2.1, 1.8, 1.5]}}, "backward": {"rev-vdW-DF2_zero_point_change_to_the_top_eV": -0.08, "rev-vdW-DF2_prefactor_over_the_top_at_300_°C_per_s": "2.8e+11", "log10_rate_constant_per_s": {"rev-vdW-DF2": [7.0, 7.8, 8.3], "r²SCAN+rVV10": [7.3, 8.0, 8.5], "optB88-vdW": [7.5, 8.2, 8.7], "RPBE": [5.2, 6.3, 7.0], "range": [2.3, 1.9, 1.7], "range_without_RPBE": [0.5, 0.4, 0.4]}}}, "in_rev-vdW-DF2": {"apart": {"RuF2*": "Ru to 2 Al and 2 Ru; F to 1 Al (×2)", "H*": "H to 2 Ru", "RuF*": "Ru to 2 Al and 2 Ru", "HF*": "no bond to the slab"}, "along_the_path": {"before": {"eV_against_the_top_on_the_structures_mesh": -1.22, "parting_Ru1–F2_Å": 1.89, "forming_F2–H4_Å": 2.42, "bonded": "Ru to 2 Al and 2 Ru; F to 1 Al; H to 1 Al"}, "top": {"eV_against_the_top_on_the_structures_mesh": 0.0, "parting_Ru1–F2_Å": 2.15, "forming_F2–H4_Å": 1.23, "bonded": "Ru to 2 Al and 2 Ru; F to 1 Al"}, "after": {"eV_against_the_top_on_the_structures_mesh": -0.22, "parting_Ru1–F2_Å": 2.39, "forming_F2–H4_Å": 0.94, "bonded": "Ru to 2 Al and 2 Ru; F to 1 Al"}}, "at_the_top": {"bonds_to_the_slab_Å": {"Ru1–Ru(s)": [2.34, 2.35], "Ru1–Al(s)": [2.56, 2.82], "F3–Al(s)": [1.79]}, "own_bonds_Å": {"Ru1–F2": 2.15, "Ru1–F3": 2.31, "Ru1–H4": 1.75, "F2–H4": 1.23}, "bader_charge_e": -1.29, "bader_charges_e": {"Ru1": -0.09, "F2": -0.61, "F3": -0.85, "H4": 0.26}, "work_function_eV": {"clean": 4.91, "with_it": 5.54}, "d_band_centre_of_the_bonded_atoms_when_clean_eV": -0.83, "largest_move_of_a_slab_atom_Å": 0.32, "wavenumbers_cm-1": "994i 54 78 105 133 139 183 218 428 476 626 1643", "structure_Å": "Ru1 0.00 0.00 1.65; F2 -0.94 0.62 3.48; F3 1.86 -1.31 2.07; H4 -1.32 0.91 2.35; Al(s) 2.01 -1.43 0.29; Al(s) -1.68 1.19 0.14; Ru(s) 1.06 1.14 -0.10; Ru(s) -0.73 -1.38 -0.09"}}, "run_times": ["a search for a fragment's poses with the learned potential PET-MAD (67 atoms): 322 s on 16 vCPUs (Intel Xeon).", "a search for a step's saddles with the learned potential PET-MAD (68 atoms): 2,227 s on 16 vCPUs (Intel Xeon).", "rev-vdW-DF2 search for a saddle and its ends in our DFT code, with the learned potential PET-MAD choosing the steps (68 atoms): 736 s on 16 vCPUs (Intel Xeon).", "rev-vdW-DF2 relaxation of a slab in our DFT code (64 atoms): 22 s on 16 vCPUs (AMD EPYC).", "rev-vdW-DF2 single point on a slab in our DFT code, with a search for lower electronic states, 3 runs (64 to 68 atoms): 40 to 566 s each on 16 vCPUs (Intel Xeon).", "r²SCAN+rVV10 single point on a slab in our DFT code, with a search for lower electronic states, 2 runs (64 to 68 atoms): 60 to 130 s each on 16 vCPUs (AMD EPYC, Intel Xeon).", "optB88-vdW single point on a slab in our DFT code, with a search for lower electronic states, 2 runs (64 to 68 atoms): 29 to 61 s each on 16 vCPUs (AMD EPYC, Intel Xeon).", "RPBE single point on a slab in our DFT code, with a search for lower electronic states, 2 runs (64 to 68 atoms): 21 to 22 s each on 16 vCPUs (AMD EPYC, Intel Xeon).", "searches for saddles and their ends with a learned potential, and not DFT (68 atoms): 20 s on one shared H100.", "rev-vdW-DF2 force constants of an adsorbate by finite differences in our DFT code (68 atoms): 333 s on 16 vCPUs (AMD EPYC)."]}